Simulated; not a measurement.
{"material": "amorphous In₃₉Sn₃₅Ga₂₆ oxide", "family": "amorphous oxide semiconductors", "design": {"base": "Ga", "second": "Sn", "second_percent": 35, "third": "In", "third_percent": 39, "fourth": null, "fourth_percent": 0}, "nominal_atomic_percent": {"Ga": 9.72, "In": 14.58, "O": 62.62, "Sn": 13.08}, "method": "One cell of this glass, which learned potentials quenched from the melt and DFT then relaxed. One cell's values scatter about the glass's. Springs kept the hot anions from pairing. So fast a quench leaves more disorder than a real glass has, and the composition may really crystallise or unmix. VASP then calculated the cells in r²SCAN+rVV10 at one k-point, without spin. A cell counts as relaxed if no force is over 0.15 eV/Å. A learned potential proposes how the ions follow a strain or a field, and directions in which it slides are pinned. That can leave one cell's modulus a fifth too high. The moduli are Voigt's averages, an upper bound. Neighbours are counted within 1.32 times the cation's usual distance to its three nearest anions, and their means are over the cations. The mean bond length averages each kind of bond's median. The formation energy is from the elements' crystals and molecules, whose runs had their own cutoff and k-meshes, with no correction. The electrons' responses are plain r²SCAN's. ε∞ is from our DFT code, by perturbation theory on a 3×3×3 mesh, with the cells as VASP had relaxed them. The ions' part of κ is VASP's, with Born charges from a finite field at one k-point. The spectrum is VASP's, of independent electrons on a 3×3×3 mesh, with the empty bands raised by HSE06's shift. Tauc's line is fitted where α is 30,000 to 200,000 per cm, and no gap is given where it ends well below the cells' lowest transitions. The index is at 633 nm, from our DFT code's ε∞, with that spectrum's dispersion.", "check_against_measurements": {"summary": "Against measurements on dense films and bulk glasses of oxides and oxynitrides, this method's mean error, and its root-mean-square error in a change, were: density 1% low and 5% (45 cases); Young's modulus 18% low and 21% (29 cases); index 1% high and 3% (34 cases); dielectric constant κ 3% low and 37% (76 cases); Tauc gap 13% low and 23% (31 cases, and 1 with no value). Over amorphous materials of all sorts, they were 1% high and 2% for 50 bond lengths, and 1% high and 13% for 53 coordination numbers. No formation energy or thermal conductivity was compared. Those cases had ε∞ from VASP's finite field at one k-point, so the index and κ with our DFT code's ε∞ haven't been compared with measurements.", "properties": {"density": {"bar": "met", "least_change_taken_as_resolved": "12%"}, "Young's modulus": {"bar": "missed, with an error in a change of 21% (23% among films), against a bar of 11% and 64% for predicting no change", "least_change_taken_as_resolved": "26%"}, "refractive index": {"bar": "missed, with an error in a change of 4.1% among films, against a bar of 3.5% and 19% for predicting no change", "least_change_taken_as_resolved": "7%"}, "dielectric constant κ": {"bar": "missed, with an error in a change of 37% (45% among films), against a bar of 15% and 90% for predicting no change", "least_change_taken_as_resolved": "57%"}, "mean bond length": {"bar": "missed, with an error in a change of 2.7% among films, against a bar of 2% and 22% for predicting no change", "least_change_taken_as_resolved": "4%"}, "mean coordination number": {"bar": "missed, with an error in a change of 13% (15% among films), against a bar of 10% and 69% for predicting no change", "least_change_taken_as_resolved": "17%"}}}, "atoms_in_the_cell": {"Ga": 9, "In": 15, "O": 62, "Sn": 13}, "density_g_per_cm3": 6.387, "youngs_modulus_gpa": 126.597, "mean_coordination": 5.514, "mean_bond_length_angstrom": 2.062, "formation_energy_ev_per_atom": -1.823, "static_dielectric_constant": 14.618, "refractive_index": 2.105, "bulk_modulus_gpa": 125.444, "shear_modulus_gpa": 47.528, "electronic_dielectric_constant": 4.209, "hse06_gap_between_levels_at_gamma_ev": 2.439, "failures": [], "structure_from_the_learned_potential": {"cubic_cell_side_angstrom": 10.838, "positions_angstrom": {"Ga": [[1.427, 1.819, 8.415], [0.066, 4.06, 9.678], [0.279, 9.192, 8.163], [6.191, 5.915, 0.166], [10.694, 6.981, 6.053], [2.891, 2.163, 1.277], [3.83, 0.47, 9.118], [10.57, 6.198, 0.807], [6.954, 9.814, 3.257]], "In": [[8.73, 6.581, 8.806], [0.029, 0.886, 2.546], [1.355, 10.104, 0.169], [1.038, 4.451, 3.424], [0.784, 8.045, 3.36], [5.29, 6.501, 7.331], [6.274, 9.313, 8.832], [0.349, 10.731, 5.7], [8.365, 6.33, 3.442], [4.594, 8.594, 0.85], [6.244, 1.299, 10.541], [2.49, 5.385, 6.188], [3.058, 5.675, 1.149], [8.106, 8.275, 6.053], [5.745, 1.995, 3.194]], "O": [[8.981, 6.4, 5.575], [5.15, 9.318, 2.95], [9.827, 7.931, 7.583], [10.64, 2.205, 9.227], [6.494, 6.055, 4.278], [8.102, 1.77, 7.828], [10.078, 10.316, 10.478], [7.445, 10.036, 6.884], [0.016, 9.609, 1.951], [5.293, 8.321, 5.788], [9.476, 7.398, 10.561], [0.977, 5.716, 10.202], [1.046, 6.171, 4.747], [2.029, 0.244, 9.229], [3.308, 7.236, 10.649], [1.221, 6.319, 2.06], [8.21, 2.526, 10.274], [9.706, 7.332, 2.205], [0.316, 2.54, 3.851], [2.792, 9.444, 1.571], [1.15, 8.509, 9.586], [5.054, 2.722, 5.106], [3.9, 1.973, 10.549], [2.416, 3.692, 5.084], [10.553, 8.65, 5.075], [3.61, 2.062, 7.849], [1.363, 1.218, 1.026], [7.201, 3.537, 3.456], [9.434, 0.836, 4.911], [4.519, 6.772, 2.227], [9.656, 4.651, 3.313], [6.529, 4.769, 7.088], [6.758, 0.517, 4.262], [3.878, 1.256, 2.61], [1.146, 6.373, 7.381], [5.854, 2.802, 9.021], [10.216, 10.714, 7.711], [6.175, 7.757, 10.634], [4.938, 10.366, 10.37], [7.666, 8.368, 4.025], [7.196, 5.326, 9.572], [7.427, 5.415, 1.474], [1.384, 10.744, 3.864], [1.634, 9.429, 6.839], [3.672, 7.788, 7.862], [7.032, 7.579, 7.871], [9.493, 4.627, 8.448], [7.958, 2.978, 5.719], [6.37, 2.488, 1.311], [1.895, 3.467, 9.216], [4.369, 5.804, 5.456], [9.037, 1.969, 2.242], [7.523, 10.683, 9.74], [2.979, 8.443, 4.366], [9.987, 4.415, 0.523], [2.5, 3.83, 1.945], [3.65, 5.252, 8.137], [7.678, 9.997, 1.606], [4.699, 10.337, 7.787], [1.382, 1.553, 6.572], [4.64, 4.816, 10.831], [3.741, 0.164, 5.249]], "Sn": [[3.276, 10.281, 3.351], [4.853, 7.33, 4.093], [3.222, 2.046, 5.846], [3.593, 9.272, 6.455], [7.761, 0.913, 6.035], [4.003, 3.608, 9.277], [6.331, 4.287, 5.183], [9.213, 0.816, 9.242], [2.235, 6.881, 9.039], [7.635, 3.646, 8.519], [9.176, 2.851, 4.098], [8.2, 3.556, 1.235], [9.192, 8.975, 0.941]]}}, "structure_relaxed_by_dft": {"cubic_cell_side_angstrom": 10.83, "positions_angstrom": {"Ga": [[1.419, 1.812, 8.404], [0.075, 4.06, 9.667], [0.272, 9.18, 8.157], [6.192, 5.917, 0.179], [10.673, 6.971, 6.049], [2.877, 2.163, 1.275], [3.826, 0.468, 9.11], [10.559, 6.2, 0.809], [6.95, 9.817, 3.252]], "In": [[8.721, 6.572, 8.796], [0.018, 0.877, 2.557], [1.347, 10.094, 0.17], [1.034, 4.45, 3.418], [0.771, 8.042, 3.353], [5.283, 6.482, 7.334], [6.275, 9.304, 8.818], [0.341, 10.713, 5.696], [8.36, 6.324, 3.436], [4.599, 8.598, 0.849], [6.247, 1.288, 10.546], [2.48, 5.387, 6.181], [3.056, 5.679, 1.144], [8.067, 8.255, 6.048], [5.733, 2.006, 3.19]], "O": [[8.952, 6.376, 5.574], [5.145, 9.322, 2.943], [9.799, 7.93, 7.575], [10.625, 2.203, 9.219], [6.487, 6.054, 4.274], [8.086, 1.765, 7.82], [10.067, 10.3, 10.457], [7.439, 10.029, 6.877], [10.829, 9.602, 1.947], [5.318, 8.316, 5.778], [9.466, 7.401, 10.538], [0.986, 5.718, 10.2], [1.042, 6.169, 4.742], [2.019, 0.235, 9.223], [3.336, 7.236, 10.626], [1.23, 6.328, 2.061], [8.209, 2.515, 10.267], [9.69, 7.331, 2.194], [0.325, 2.534, 3.859], [2.788, 9.433, 1.571], [1.152, 8.498, 9.587], [5.057, 2.722, 5.116], [3.9, 1.964, 10.543], [2.428, 3.691, 5.067], [10.537, 8.64, 5.062], [3.619, 2.058, 7.837], [1.346, 1.214, 1.029], [7.196, 3.541, 3.463], [9.418, 0.83, 4.897], [4.528, 6.767, 2.217], [9.661, 4.657, 3.316], [6.519, 4.752, 7.091], [6.741, 0.527, 4.267], [3.867, 1.26, 2.616], [1.129, 6.359, 7.384], [5.857, 2.79, 9.021], [10.205, 10.714, 7.699], [6.209, 7.766, 10.651], [4.938, 10.351, 10.369], [7.676, 8.366, 4.01], [7.201, 5.31, 9.576], [7.431, 5.411, 1.49], [1.378, 10.717, 3.86], [1.634, 9.42, 6.833], [3.659, 7.766, 7.828], [7.014, 7.563, 7.872], [9.492, 4.621, 8.427], [7.975, 2.988, 5.724], [6.358, 2.503, 1.31], [1.903, 3.46, 9.224], [4.361, 5.8, 5.449], [9.035, 1.985, 2.244], [7.524, 10.657, 9.733], [2.992, 8.43, 4.375], [9.978, 4.41, 0.524], [2.486, 3.837, 1.937], [3.649, 5.241, 8.136], [7.669, 10.035, 1.593], [4.694, 10.313, 7.778], [1.38, 1.551, 6.556], [4.642, 4.807, 0.0], [3.734, 0.164, 5.246]], "Sn": [[3.273, 10.271, 3.348], [4.854, 7.323, 4.09], [3.222, 2.046, 5.84], [3.594, 9.257, 6.437], [7.757, 0.916, 6.028], [4.009, 3.6, 9.274], [6.335, 4.287, 5.182], [9.203, 0.815, 9.232], [2.234, 6.876, 9.031], [7.635, 3.64, 8.51], [9.178, 2.859, 4.1], [8.196, 3.554, 1.226], [9.164, 8.973, 0.929]]}}, "run_times": ["r²SCAN response to a field in our DFT code, 4 runs (99 atoms): 28 to 31 s each on one H100."]}